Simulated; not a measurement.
{"material": "amorphous Hf₈₃Lu₁₇ oxynitride with 50% N", "nominal_atomic_percent": {"Hf": 32.78, "Lu": 6.71, "N": 30.25, "O": 30.25}, "how_its_cells_were_made": "The learned potential PET-MAD-S 1.6 cooled 6 melts of about 102 atoms (starting temperature 4300 to 4500 K) at 96 to 290 K/ps, with its pressure corrected to DFT's, to 45% of their starting temperature, and then to 300 K in a few ps. VASP, in r²SCAN+rVV10 without spin, then relaxed each glass's atoms and volume at 0 K. Springs kept the hot anions from pairing. So fast a quench leaves more disorder than a real glass has, and the composition may really crystallise or unmix.", "cell": "Number 6 of 6. One cell's values scatter about the glass's.", "atoms_in_the_cell": {"Hf": 33, "Lu": 7, "N": 31, "O": 30}, "structure": {"method": "A learned potential's quench, last relaxed in r²SCAN+rVV10 by our DFT code.", "cubic_cell_side_angstrom": 11.055, "positions_angstrom": {"Hf": [[1.53, 1.26, 5.18], [0.56, 1.23, 0.57], [3.16, 0.11, 2.08], [10.89, 9.2, 1.64], [2.42, 9.49, 10.33], [3.71, 3.81, 6.84], [9.67, 2.33, 5.94], [0.35, 4.94, 6.74], [2.92, 8.72, 3.81], [5.9, 6.18, 8.82], [5.19, 9.06, 7.17], [8.86, 7.95, 7.28], [4.16, 2.85, 3.8], [7.79, 9.1, 10.07], [5.54, 0.75, 11.01], [7.2, 0.28, 7.8], [10.29, 10.64, 8.56], [10.88, 7.32, 9.76], [5.21, 8.23, 0.85], [8.93, 4.74, 8.63], [6.95, 4.48, 5.77], [7.89, 3.05, 2.62], [0.17, 4.4, 10.97], [2.19, 6.79, 1.59], [2.95, 6.71, 9.05], [8.5, 1.97, 10.63], [3.44, 4.08, 0.26], [8.09, 6.6, 0.82], [6.32, 0.75, 4.74], [3.91, 0.82, 7.52], [6.79, 8.18, 4.21], [5.5, 3.18, 9.24], [9.21, 10.3, 5.06]], "Lu": [[1.63, 9.4, 7.03], [3.85, 6.54, 5.63], [8.03, 10.42, 1.81], [5.36, 5.6, 2.83], [0.49, 4.01, 3.48], [1.12, 2.21, 8.43], [10.96, 7.75, 4.68]], "N": [[6.41, 9.91, 0.38], [9.08, 8.42, 0.82], [6.6, 7.46, 2.32], [7.6, 3.5, 9.55], [10.12, 2.73, 0.49], [3.39, 2.6, 8.36], [1.19, 5.03, 1.65], [7.38, 1.53, 1.23], [5.53, 11.0, 6.44], [7.09, 9.18, 7.97], [3.71, 8.01, 10.43], [4.57, 7.15, 7.67], [8.88, 4.14, 6.52], [1.89, 0.52, 7.01], [3.84, 9.17, 2.09], [1.51, 8.29, 8.82], [6.55, 2.97, 4.23], [4.38, 5.06, 9.68], [10.42, 9.51, 6.65], [7.28, 10.25, 3.88], [5.67, 4.27, 7.33], [1.16, 8.04, 2.93], [9.61, 8.73, 9.12], [8.58, 8.11, 5.25], [6.78, 7.21, 10.46], [8.06, 0.89, 5.96], [4.79, 2.66, 0.01], [9.62, 5.74, 10.52], [8.5, 0.14, 9.52], [5.72, 1.08, 8.99], [0.65, 3.03, 6.16]], "O": [[10.14, 1.43, 7.75], [4.11, 6.15, 1.12], [1.52, 5.75, 10.06], [2.01, 7.95, 5.6], [1.65, 2.93, 10.59], [1.47, 10.35, 1.02], [10.9, 4.04, 8.69], [1.86, 1.65, 1.95], [3.66, 9.91, 8.21], [2.36, 5.4, 7.06], [10.68, 0.75, 4.85], [0.96, 8.01, 0.3], [6.31, 6.18, 4.87], [3.92, 2.0, 5.76], [3.69, 0.02, 0.03], [10.05, 9.48, 3.44], [10.37, 6.51, 7.73], [2.18, 2.89, 4.05], [0.75, 0.31, 9.72], [2.37, 10.71, 4.03], [7.72, 6.24, 7.84], [4.29, 4.55, 4.92], [10.07, 0.03, 1.23], [0.15, 5.64, 4.85], [4.87, 8.51, 5.17], [4.19, 3.89, 2.19], [7.48, 4.84, 1.94], [4.73, 0.98, 3.13], [9.57, 3.08, 3.73], [3.47, 6.72, 3.51]]}}, "density": {"method": "The volume that VASP's r²SCAN+rVV10 gave after the learned potential's quench.", "known_error": "It was 4% from the measured density (root mean square) in 45 oxide glasses and dense films.", "g_per_cm3": 9.87}, "thermal_conductivity": {"method": "Calculated by the harmonic theory of Allen and Feldman, in r²SCAN+rVV10 without spin, by our plane-wave PAW DFT code. That relaxed the cell's atoms again at its volume, to 0.003 eV/Å, and found its force constants by perturbation theory, at 500 eV and Γ. They were interpolated to 4×4×4 wavevectors, with the long-ranged forces of the Born charges. A mode's diffusivity sums its couplings to the others by the heat flux, and we gave that sum's delta function a Gaussian's standard deviation of 1 meV, which is four spacings of the lower half of the modes. The modes have Bose–Einstein statistics, and the structure is frozen at every temperature. Anharmonicity, the long free paths of sound waves, any electrons' heat and a film's interfaces are left out.", "known_error": "It usually reads low, and it failed its check on films. For about 55 bulk oxide glasses at room temperature, it gave a median 0.8 of the measured value, and 0.65 to 1.1 for eight in ten. About a quarter of those were measured as diffusivities, which we multiplied by our own heat capacities. For 19 oxide and nitride films the median was 0.8 too, but that range was 0.5 to 1.6, and it predicted the changes between one laboratory's films no better than assuming none. In–Zn and In–Ga–Zn oxides read 0.45 to 0.75, and no oxide of Hf or Zr could be checked. Other temperatures are nearly unchecked, and the cold values can be much lower still, as Si₃N₄'s was at 100 K.", "cautions": ["Some of these results are doubtful; see the notes after them."], "at_300_k_w_per_m_k": 0.771, "along_x_y_and_z_at_300_k_w_per_m_k": [0.727, 0.839, 0.746], "by_temperature_w_per_m_k": {"100 K": 0.418, "150 K": 0.546, "200 K": 0.644, "250 K": 0.717, "300 K": 0.771, "400 K": 0.838, "500 K": 0.877, "600 K": 0.9}, "notes_on_the_results": {"cautions": ["In this cell, some interpolated modes away from Γ are imaginary, and are left out."]}}, "dielectric_response": {"method": "Perturbation theory in r²SCAN+rVV10 by our DFT code, on a shifted 2×2×2 mesh, with the ions' part from the harmonic modes at Γ. One soft mode can dominate that part in a cell.", "known_error": "These weren't themselves checked against measurements. In 356 oxide cells both constants were a median 2% above those of a method in VASP, whose static constant erred by about 25% against measured oxides. That one was 1.6 to 1.8 times too high for five of nine films with much La or Zr, and only 0.4 to 0.6 of the four highest measured constants, those of Nb₂O₅, SrTa₂O₆, LaLuO₃ and a bismuth borate.", "electronic_dielectric_constant": 5.81, "static_dielectric_constant": 31.4, "mean_born_charges_e": {"Hf": 4.77, "Lu": 3.75, "N": -3.31, "O": -2.71}}, "notes_on_the_results": {"remarks": ["2 of the 6 melts showed Bragg peaks at first, and ended amorphous only when cooled again, faster."]}, "run_times": ["r²SCAN+rVV10 relaxation, perturbation theory with a field and Allen–Feldman sums in our DFT code (101 atoms): 1,188 s on 16 vCPUs (AMD EPYC)."]}